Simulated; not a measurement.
{"series": "Ions by the loss of OH from AsOₙ(OH), in the gas", "what_changes": "the number of O ligands, n", "about": "These values are gathered from the members' own records, and the series may have further members that aren't given here. A pair of members is compared in the methods that have both. The methods disagree on it if two put it in opposite orders, each by more than any stated margin, and it's otherwise too close to tell if one is within that margin. Signs are counted likewise. A percentage is null where the mean size is within the margin. Agreement between methods doesn't show that they're right.", "quantities": [{"quantity": "the threshold at 0 K of dissociative attachment, with the electron on what is lost, in eV", "methods_and_checks": ["A threshold is the least energy that an electron has to bring for the parts at rest, with no barrier or resonance calculated, and a negative one means that the step gives out energy. Single points in PySCF, in a triple-zeta basis with diffuse functions (quadruple zeta for CCSD(T)), on ωB97X-D3(BJ) structures, with a shared spin–orbit shift and, unless the value is vertical, zero-point energy. A member may never have been made. Each ion has the lowest form that any start reached. Other isomers weren't searched for, and may lie lower. Thresholds of attachment aren't checked against measurements."], "members": [{"member": "e⁻ + As(OH) → As + OH⁻", "ωB97M-V": 1.53, "PBE0-D3(BJ)": 1.62, "r²SCAN-D4": 1.63, "B2GP-PLYP-D3(BJ)": 1.46, "CCSD(T)": 1.34}, {"member": "e⁻ + AsO(OH) → AsO + OH⁻", "ωB97M-V": 2.24, "PBE0-D3(BJ)": 2.29, "r²SCAN-D4": 2.29, "B2GP-PLYP-D3(BJ)": 2.15, "CCSD(T)": 2.16}, {"member": "e⁻ + AsO2(OH) → AsO2 + OH⁻", "ωB97M-V": 1.44, "PBE0-D3(BJ)": 1.48, "r²SCAN-D4": 1.37, "B2GP-PLYP-D3(BJ)": 1.39, "CCSD(T)": 1.5}], "agreement": {"margin": 0.05, "all methods": {"on_each_member's_sign": {"agree": 3, "disagree": 0}, "on_each_pair's_order": {"agree": 2, "disagree": 1}}, "PBE0-D3(BJ) against ωB97M-V": {"on_each_member's_sign": {"agree": 3, "disagree": 0}, "on_each_pair's_order": {"agree": 3, "disagree": 0}, "mean_difference": 0.06, "mean_absolute_difference_as_percent_of_the_mean_size": 3.5, "mean_absolute_difference_in_changes_between_members_as_percent_of_their_mean_size": 6.3}, "r²SCAN-D4 against ωB97M-V": {"on_each_member's_sign": {"agree": 3, "disagree": 0}, "on_each_pair's_order": {"agree": 3, "disagree": 0}, "mean_difference": 0.0267, "mean_absolute_difference_as_percent_of_the_mean_size": 4.2, "mean_absolute_difference_in_changes_between_members_as_percent_of_their_mean_size": 21.2}, "B2GP-PLYP-D3(BJ) against ωB97M-V": {"on_each_member's_sign": {"agree": 3, "disagree": 0}, "on_each_pair's_order": {"agree": 3, "disagree": 0}, "mean_difference": -0.07, "mean_absolute_difference_as_percent_of_the_mean_size": 4.0, "mean_absolute_difference_in_changes_between_members_as_percent_of_their_mean_size": 5.0}, "CCSD(T) against ωB97M-V": {"on_each_member's_sign": {"agree": 3, "disagree": 0}, "on_each_pair's_order": {"agree": 2, "disagree": 1}, "mean_difference": -0.07, "mean_absolute_difference_as_percent_of_the_mean_size": 6.3, "mean_absolute_difference_in_changes_between_members_as_percent_of_their_mean_size": 31.2}}}, {"quantity": "the threshold at 0 K of dissociative ionisation, in eV", "methods_and_checks": ["A threshold is the least energy that an electron has to bring for the parts at rest, with no barrier or resonance calculated, and a negative one means that the step gives out energy. Single points in PySCF, in a triple-zeta basis with diffuse functions (quadruple zeta for CCSD(T)), on ωB97X-D3(BJ) structures, with a shared spin–orbit shift and, unless the value is vertical, zero-point energy. A member may never have been made. Each ion has the lowest form that any start reached. Other isomers weren't searched for, and may lie lower. The check that follows covers only the members that are marked as within it. On 16 measured thresholds of dissociative ionisation (of halomethanes, three hydrides and three carbonyls), ωB97M-V is off by a mean of 0.25 eV (2.1%), which passes the limit of 3% that was set beforehand, as do its trends."], "members": [{"member": "e⁻ + As(OH) → As⁺ + OH + 2 e⁻", "note": "One determinant may give only part of the spin–orbit lowering of the free As⁺, so thresholds that produce it may be too high.", "ωB97M-V": 12.84, "PBE0-D3(BJ)": 13.02, "r²SCAN-D4": 13.22, "B2GP-PLYP-D3(BJ)": 12.88, "CCSD(T)": 12.92}, {"member": "e⁻ + AsO(OH) → AsO⁺ + OH + 2 e⁻", "ωB97M-V": 12.27, "PBE0-D3(BJ)": 12.36, "r²SCAN-D4": 12.41, "B2GP-PLYP-D3(BJ)": 12.15, "CCSD(T)": 12.21}, {"member": "e⁻ + AsO2(OH) → AsO2⁺ + OH + 2 e⁻", "ωB97M-V": 13.62, "PBE0-D3(BJ)": 13.77, "r²SCAN-D4": 13.84, "B2GP-PLYP-D3(BJ)": 13.87, "CCSD(T)": 13.94}], "agreement": {"margin": 0.05, "all methods": {"on_each_member's_sign": {"agree": 3, "disagree": 0}, "on_each_pair's_order": {"agree": 3, "disagree": 0}}, "PBE0-D3(BJ) against ωB97M-V": {"on_each_member's_sign": {"agree": 3, "disagree": 0}, "on_each_pair's_order": {"agree": 3, "disagree": 0}, "mean_difference": 0.14, "mean_absolute_difference_as_percent_of_the_mean_size": 1.1, "mean_absolute_difference_in_changes_between_members_as_percent_of_their_mean_size": 6.7}, "r²SCAN-D4 against ωB97M-V": {"on_each_member's_sign": {"agree": 3, "disagree": 0}, "on_each_pair's_order": {"agree": 3, "disagree": 0}, "mean_difference": 0.247, "mean_absolute_difference_as_percent_of_the_mean_size": 1.9, "mean_absolute_difference_in_changes_between_members_as_percent_of_their_mean_size": 17.8}, "B2GP-PLYP-D3(BJ) against ωB97M-V": {"on_each_member's_sign": {"agree": 3, "disagree": 0}, "on_each_pair's_order": {"agree": 3, "disagree": 0}, "mean_difference": 0.0567, "mean_absolute_difference_as_percent_of_the_mean_size": 1.1, "mean_absolute_difference_in_changes_between_members_as_percent_of_their_mean_size": 27.4}, "CCSD(T) against ωB97M-V": {"on_each_member's_sign": {"agree": 3, "disagree": 0}, "on_each_pair's_order": {"agree": 3, "disagree": 0}, "mean_difference": 0.113, "mean_absolute_difference_as_percent_of_the_mean_size": 1.2, "mean_absolute_difference_in_changes_between_members_as_percent_of_their_mean_size": 28.1}}}, {"quantity": "the threshold at 0 K of dissociative attachment, with the electron on what remains, in eV", "methods_and_checks": ["A threshold is the least energy that an electron has to bring for the parts at rest, with no barrier or resonance calculated, and a negative one means that the step gives out energy. Single points in PySCF, in a triple-zeta basis with diffuse functions (quadruple zeta for CCSD(T)), on ωB97X-D3(BJ) structures, with a shared spin–orbit shift and, unless the value is vertical, zero-point energy. A member may never have been made. Each ion has the lowest form that any start reached. Other isomers weren't searched for, and may lie lower. Thresholds of attachment aren't checked against measurements."], "members": [{"member": "e⁻ + As(OH) → As⁻ + OH", "ωB97M-V": 2.44, "PBE0-D3(BJ)": 2.41, "r²SCAN-D4": 2.4, "B2GP-PLYP-D3(BJ)": 2.48, "CCSD(T)": 2.41}, {"member": "e⁻ + AsO(OH) → AsO⁻ + OH", "ωB97M-V": 2.66, "PBE0-D3(BJ)": 2.45, "r²SCAN-D4": 2.43, "B2GP-PLYP-D3(BJ)": 2.65, "CCSD(T)": 2.7}, {"member": "e⁻ + AsO2(OH) → AsO2⁻ + OH", "ωB97M-V": -0.42, "PBE0-D3(BJ)": -0.32, "r²SCAN-D4": -0.3, "B2GP-PLYP-D3(BJ)": -0.39, "CCSD(T)": -0.28}], "agreement": {"margin": 0.05, "all methods": {"on_each_member's_sign": {"agree": 3, "disagree": 0}, "on_each_pair's_order": {"agree": 2, "disagree": 0, "too_close_to_tell": 1}}, "PBE0-D3(BJ) against ωB97M-V": {"on_each_member's_sign": {"agree": 3, "disagree": 0}, "on_each_pair's_order": {"agree": 2, "disagree": 0, "too_close_to_tell": 1}, "mean_difference": -0.0467, "mean_absolute_difference_as_percent_of_the_mean_size": 6.2, "mean_absolute_difference_in_changes_between_members_as_percent_of_their_mean_size": 10.1}, "r²SCAN-D4 against ωB97M-V": {"on_each_member's_sign": {"agree": 3, "disagree": 0}, "on_each_pair's_order": {"agree": 2, "disagree": 0, "too_close_to_tell": 1}, "mean_difference": -0.05, "mean_absolute_difference_as_percent_of_the_mean_size": 7.1, "mean_absolute_difference_in_changes_between_members_as_percent_of_their_mean_size": 11.4}, "B2GP-PLYP-D3(BJ) against ωB97M-V": {"on_each_member's_sign": {"agree": 3, "disagree": 0}, "on_each_pair's_order": {"agree": 3, "disagree": 0}, "mean_difference": 0.02, "mean_absolute_difference_as_percent_of_the_mean_size": 1.4, "mean_absolute_difference_in_changes_between_members_as_percent_of_their_mean_size": 1.6}, "CCSD(T) against ωB97M-V": {"on_each_member's_sign": {"agree": 3, "disagree": 0}, "on_each_pair's_order": {"agree": 3, "disagree": 0}, "mean_difference": 0.05, "mean_absolute_difference_as_percent_of_the_mean_size": 3.8, "mean_absolute_difference_in_changes_between_members_as_percent_of_their_mean_size": 5.5}}}]}